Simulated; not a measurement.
{"formula": "(NO2)ClO4", "space_group": "C2/c", "property": "band gap", "method": {"name": "HSE06, without phonons or spin–orbit coupling, but for the values that name the coupling", "program": "dft", "known_error": ""}, "notes": ["HSE06's band edges were sought on its k-mesh, at points where the ground state's bands lie at or near their edges, and where its own levels pointed to a narrower gap. So a place that symmetry doesn't fix is usually taken from those bands, and is only rough.", "Coordinates of k are in the reciprocal axes of the conventional cell."], "values": {"band_gap_eV": 3.85, "gap_type": "indirect, but nearly direct", "valence_top_at": "near k = (0, 0.43, 0)", "conduction_bottom_at": "Γ", "least_direct_gap_eV": 3.87, "least_direct_gap_at": "near k = (0, 0.4, 0)", "band_gap_with_spin_orbit_eV": 3.85}, "structure": {"cell": {"a": 8.924, "b": 6.95, "c": 7.124, "beta": 113.81}, "sites": [["N", "4e", 0, 0.1666, 0.25], ["Cl", "4e", 0, 0.6801, 0.25], ["O", "8f", 0.0539, 0.1956, 0.6249], ["O", "8f", 0.134, 0.439, 0.8803], ["O", "8f", 0.1355, 0.1664, 0.2972]], "relaxed_in": "r²SCAN+rVV10", "starting_structure": "a calculated one from the Materials Project"}, "ground_state": {"method": "r²SCAN+rVV10", "program": "dft", "energy_above_hull_meV_per_atom": 123, "band_gap_eV": 2.41, "magnetic_order": "none"}, "notes_on_the_results": {"notes": ["Spin–orbit coupling doesn't change the gap in r²SCAN on this structure, and so is taken not to change HSE06's."]}, "run_times": {"this_property": ["HSE06 single point with band energies (16 atoms, 48 k-points, bands at 9 k-points): 15 s on 16 vCPUs (AMD EPYC).", "r²SCAN single point (16 atoms, 48 k-points): 8 s on 4 vCPUs (AMD EPYC).", "r²SCAN single point (16 atoms, 216 k-points): 7 s on 16 vCPUs (AMD EPYC).", "r²SCAN single point with band energies (16 atoms, 48 k-points, bands at 110 k-points): 8 s on 16 vCPUs (AMD EPYC).", "r²SCAN single point with band energies (16 atoms, 48 k-points, bands at 45 k-points): 11 s on 4 vCPUs (AMD EPYC).", "r²SCAN+SOC single point with band energies (16 atoms, 48 k-points, with a search for the band edges over many further k-points): 10 s on 16 vCPUs (AMD EPYC).", "Together these used 12 vCPU-minutes.", "Of these, the runs added for a study of the band edges with spin–orbit coupling (methods run: r²SCAN, r²SCAN+SOC) used 7.9 vCPU-minutes.", "A calculation may also rest on runs that weren't added for it."]}}